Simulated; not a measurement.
{"formula": "Mg(NH3)(H5BN)2", "space_group": "P2_1/c", "property": "surface energy and band edges", "of": {"face": "(0 0 1)", "termination": "N (out of NH), with half a plane of H at 0.23 Å, H (out of NH) at 0.45 Å and HB at 0.61 Å beneath it as cut"}, "method": {"name": "r²SCAN+rVV10 on a slab, with HSE06 for the band edges that are marked so", "program": "dft", "known_error": "In our tests on ten faces, ionisation energies were on average 0.4 eV off in HSE06 and 0.8 in r²SCAN, and up to 1.1 and 1.7 too low (MgO), and seven faces' affinities 0.3 and 0.4 eV off on average, and up to 0.9 and 1.2; the surface energy is untested."}, "notes": ["The band edges are the crystal's own, and leave out the face's states in the gap.", "Layers, chains or molecules can stay where the learned potential left them, with forces under the limit, so the outer atoms' moves are unsure.", "The cut isn't flat, but goes round some atoms.", "The cut breaks 2.9 N–Mg (2.10 Å) bonds per nm², for the two new faces together.", "The slab is bare and stoichiometric. A learned potential (PET-OMat) chose its cut and starting positions, from which r²SCAN+rVV10 relaxed it, with its middle held. A reconstruction may have been missed.", "The remaining notes are on the crystal's structure and ground state.", "The gap in r²SCAN+rVV10 is typically 20 to 30% too narrow, by our tests."], "caution": "Some of these results are doubtful; see the notes after them.", "structure": {"cell": {"a": 7.816, "b": 8.923, "c": 8.526, "beta": 95.29}, "sites": [["N", "4e", 0.0322, 0.0038, 0.2164], ["N", "4e", 0.3311, 0.6081, 0.9724], ["N", "4e", 0.414, 0.1241, 0.165], ["H", "4e", -0.0023, 0.0802, 0.1305], ["H", "4e", 0.0118, 0.0584, 0.318], ["H", "4e", 0.0577, 0.6995, 0.9955], ["H", "4e", 0.0583, 0.0788, 0.7943], ["H", "4e", 0.2197, 0.7175, 0.1868], ["H", "4e", 0.2608, 0.1561, 0.6718], ["H", "4e", 0.2448, 0.6492, 0.498], ["H", "4e", 0.3158, 0.507, 0.0253], ["H", "4e", 0.2743, 0.224, 0.3702], ["H", "4e", 0.3985, 0.1451, 0.0472], ["H", "4e", 0.4548, 0.6384, 0.0056], ["H", "4e", 0.4758, 0.1624, 0.8163], ["H", "4e", 0.4578, 0.6056, 0.3112], ["Mg", "4e", 0.2917, 0.5712, 0.7283], ["B", "4e", 0.2083, 0.7228, 0.0401], ["B", "4e", 0.3531, 0.2375, 0.7582]], "relaxed_in": "r²SCAN+rVV10", "starting_structure": "a calculated one from the Materials Project", "slab": {"atoms": 228, "thickness_A": 25.5, "surface_cell": {"a": 7.82, "b": 8.92, "gamma": 90.0}}}, "values": {"surface_energy_J_per_m2": 0.45, "ionisation_energy_eV": 7.22, "electron_affinity_eV": 1.66, "ionisation_energy_hse06_eV": 7.87, "electron_affinity_hse06_eV": 1.28, "gap_at_face_eV": 3.31, "filled_surface_states_above_valence_top_eV": 2.03, "empty_surface_states_below_conduction_bottom_eV": 0.23, "tensile_surface_stress_averaged_over_directions_N_per_m": 0.1, "outer_atoms_move_out_from_slab_middle_A": {"N": 0.13}}, "ground_state": {"method": "r²SCAN+rVV10", "program": "dft", "energy_above_hull_meV_per_atom": 13, "magnetic_order": "none"}, "notes_on_the_results": {"notes": ["Relaxing moves H atoms by up to 1.8 Å, so the values are of a face that has rearranged, and may no longer end as it was cut.", "Another cut of this face, which the learned potential puts about as low or lower, wasn't calculated to the end or failed a check."]}, "run_times": {"this_property": ["The learned potential PET-OMat, first guess at the structure, which DFT may not use (76 atoms): 19 s on 4 vCPUs (Intel Xeon).", "The learned potential PET-OMat, screening and relaxations of candidate slabs, 6 runs: from 9 s (at most 128 atoms) to 32 min (at most 200 atoms, 7 faces) on 16 vCPUs (AMD EPYC), summing to 50 min.", "r²SCAN+rVV10 relaxation in a fixed cell, 9 runs (cell with vacuum): from 51 s (228 atoms, 4 k-points, 5 steps) to 2.3 min (228 atoms, 4 k-points, 17 steps) on 16 vCPUs (Intel Xeon), summing to 13 min.", "r²SCAN+rVV10 single point, 15 runs: from 10 s (76 atoms, 3×3×3 k-mesh) to 58 s (228 atoms, 9 k-points, cell with vacuum) on 16 vCPUs (Intel Xeon), summing to 8.7 min.", "r²SCAN+rVV10 single point (76 atoms, 36 k-points): 11 s on 16 vCPUs (AMD EPYC).", "r²SCAN+rVV10 single point with band energies, 6 runs: from 8 s (76 atoms, 12 k-points, bands at 1 k-point) to 2.7 min (228 atoms, 6 k-points, bands at 17 k-points, cell with vacuum) on 16 vCPUs (Intel Xeon), summing to 8.7 min.", "HSE06 single point with band energies (76 atoms, 12 k-points, bands at 3 k-points): 43 s on 16 vCPUs (AMD EPYC).", "HSE06 single point, 4 runs (152 atoms, 4 k-points, cell with vacuum): 1.9 to 2.2 min each on 16 vCPUs (Intel Xeon), summing to 8.0 min.", "Together these used 24 vCPU-hours.", "These runs were for 5 cuts of its faces together."]}}